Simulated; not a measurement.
{"formula": "Mg4Pd5Sn6", "space_group": "R3m", "property": "relaxed structure and formation energy", "method": {"name": "r²SCAN", "program": "dft", "known_error": "On alloys and other crystals with few anions or none in our tests, it missed measured formation enthalpies by 0.05 eV per atom and volumes by 1.5% on average. Its competing phases and elements may have used any of our builds. Put on one zero, their energies agreed within 0.13 meV per atom in nine of ten, but about one magnetic run in fifty ended in another state."}, "notes": ["A learned potential took the relaxation's first steps, and DFT finished it. No distortion of lower symmetry was looked for, except any that an order of spins or orbitals brings, so the crystal may be unstable against one.", "The values with spin–orbit coupling rest on a further run, with no atom moved. All the others leave it out.", "The hull is built from a list of measured and predicted phases of these elements, in the same method. Most of those were relaxed by a learned potential and then loosely by DFT, which in a few left the potential's cell as it was.", "In our tests the cohesive energies of 22 transition metals missed by 0.4 eV per atom on average, and a compound carries its elements' errors in proportion.", "The states at the Fermi level are averaged over about 0.1 eV.", "A label such as Mg1 counts that element's sites, in the structure's order.", "The formation energy is relative to hcp Mg, fcc Pd (ferromagnetic in r²SCAN, unlike the real metal; the moments lower that metal by about 10 meV per Pd atom) and grey Sn.", "Our list of phases has no other structure of this formula, so none was compared.", "r²SCAN puts grey tin, the reference for Sn, about 0.1 eV per atom too far below white tin, the metal (against the real difference in Mehl et al., arXiv:2010.07168). So a metal's formation energy can be about 0.1 eV too high for each Sn atom, as our fit to measured intermetallics also finds, with a wide scatter. That changes its energy above the hull only where elemental Sn is a competing phase."], "values": {"formation_energy_eV_per_atom": -0.518, "energy_above_hull_meV_per_atom": 1, "cohesive_energy_eV_per_atom": 3.65, "band_gap_eV": 0.0, "states_at_fermi_level_per_eV_per_atom": 0.39, "unenhanced_sommerfeld_coefficient_mJ_per_K2_per_mol_of_atoms": 0.91, "density_g_per_cm3": 7.02, "volume_Å3_per_atom": 21.15, "magnetic_order": "none", "formation_energy_with_spin_orbit_eV_per_atom": -0.514, "band_gap_with_spin_orbit_eV": 0.0, "states_at_fermi_level_with_spin_orbit_per_eV_per_atom": 0.39, "dimensions_of_bonding": 3, "is_polar": true, "nearest_neighbours_Å": {"Mg–Pd": 2.68, "Pd–Sn": 2.69}, "neighbours": {"Mg1 and Mg2": "4 Pd at 2.68 to 2.85 Å and 6 Sn at 3.13 to 3.15 Å", "Mg3 and Mg4": "4 Pd at 2.72 to 2.74 Å and 6 Sn at 3.14 to 3.18 Å", "Pd1, Pd3 and Pd5": "4 Mg at 2.68 to 2.74 Å and 4 Sn at 2.69 to 2.74 Å", "Pd2": "7 Sn (3 at 2.73, 3 at 2.79 and 1 at 2.85 Å) and 1 Mg at 2.85 Å", "Pd4": "5 Sn (3 at 2.70, 1 at 2.74 and 1 at 2.75 Å) and 3 Mg at 2.77 Å", "Sn1, Sn3 and Sn5": "4 Pd at 2.73 to 2.75 Å and 6 Mg at 3.13 to 3.18 Å", "Sn2": "4 Pd (3 at 2.70 and 1 at 2.85 Å), 3 Mg at 3.14 Å and 3 Sn at 3.24 Å", "Sn4": "4 Pd (3 at 2.73 and 1 at 2.74 Å) and 6 Sn at 3.24 Å", "Sn6": "4 Pd (1 at 2.69 and 3 at 2.79 Å), 3 Mg at 3.14 Å and 3 Sn at 3.24 Å"}, "lowest_mixture_of_other_formulas": [{"formula": "Mg2Pd3Sn2", "space_group": "R3m", "share_of_atoms": 0.467, "formation_energy_eV_per_atom": -0.64, "structure_is_from": "OQMD"}, {"formula": "MgPdSn", "space_group": "F-43m", "share_of_atoms": 0.4, "formation_energy_eV_per_atom": -0.55, "structure_is_from": "OQMD"}, {"formula": "Sn", "share_of_atoms": 0.133}], "energy_above_that_mixture_meV_per_atom": 1}, "structure": {"cell": {"a": 4.475, "c": 54.882}, "sites": [["Mg", "3a", 0, 0, 0], ["Mg", "3a", 0, 0, 0.197], ["Mg", "3a", 0, 0, 0.3982], ["Mg", "3a", 0, 0, 0.7978], ["Pd", "3a", 0, 0, 0.0489], ["Pd", "3a", 0, 0, 0.249], ["Pd", "3a", 0, 0, 0.4478], ["Pd", "3a", 0, 0, 0.6487], ["Pd", "3a", 0, 0, 0.8473], ["Sn", "3a", 0, 0, 0.0985], ["Sn", "3a", 0, 0, 0.301], ["Sn", "3a", 0, 0, 0.4975], ["Sn", "3a", 0, 0, 0.5987], ["Sn", "3a", 0, 0, 0.6988], ["Sn", "3a", 0, 0, 0.8964]], "relaxed_in": "r²SCAN", "before_relaxation": {"source": "a guess, made by putting other elements into another crystal's structure, and relaxing or resizing it with learned potentials", "space_group": "R3m", "cell": {"a": 4.474, "c": 55.017}, "sites": [["Mg", "3a", 0, 0, 0], ["Mg", "3a", 0, 0, 0.1975], ["Mg", "3a", 0, 0, 0.3983], ["Mg", "3a", 0, 0, 0.7982], ["Pd", "3a", 0, 0, 0.0491], ["Pd", "3a", 0, 0, 0.2492], ["Pd", "3a", 0, 0, 0.4481], ["Pd", "3a", 0, 0, 0.6488], ["Pd", "3a", 0, 0, 0.8475], ["Sn", "3a", 0, 0, 0.0986], ["Sn", "3a", 0, 0, 0.3015], ["Sn", "3a", 0, 0, 0.4979], ["Sn", "3a", 0, 0, 0.599], ["Sn", "3a", 0, 0, 0.6988], ["Sn", "3a", 0, 0, 0.8963]]}}, "notes_on_the_results": {"notes": ["The relaxed crystal is itself among the listed phases, one built by analogy with a form of Mg₄Pt₅Sn₆.", "No lower state came from starting with parallel spins."]}, "run_times": {"relaxation_and_ground_state": ["The learned potential PET-MAD, first guess at the structure, which DFT may not use (15 atoms): 24 s on 4 vCPUs (AMD EPYC).", "r²SCAN single point, 4 runs (15 atoms): from 19 s (25 k-points, spin-polarised) to 43 s (128 k-points, spin-polarised, light settings) on 4 vCPUs (AMD EPYC), summing to 2.1 min.", "r²SCAN single point (15 atoms, 361 k-points): 14 s on 16 vCPUs (AMD EPYC).", "r²SCAN relaxation, 2 runs (15 atoms, 4 steps): 15 s (169 k-points) and 36 s (361 k-points) on 16 vCPUs (AMD EPYC).", "r²SCAN single point with band energies (15 atoms, 169 k-points, bands at 88 k-points): 22 s on 16 vCPUs (AMD EPYC).", "r²SCAN single point with density of states (15 atoms, 100 k-points, 800-point k-mesh for the density of states): 16 s on 16 vCPUs (AMD EPYC).", "r²SCAN+SOC single point with density of states (15 atoms, 100 k-points, 800-point k-mesh for the density of states): 61 s on 16 vCPUs (AMD EPYC).", "Together these used 54 vCPU-minutes."]}}